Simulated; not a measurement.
{"formula": "La3Fe7Al2", "space_group": "R-3m", "property": "altermagnetism and spin splitting", "method": {"name": "r²SCAN", "program": "dft", "known_error": "Its classing of a given order agreed with a second analysis for all 137 antiferromagnets in our tests, so it is as sure as the calculated order and structure."}, "notes": ["The remaining notes are on the crystal's structure and ground state.", "r²SCAN puts the magnetic metals Cr, Fe and Co too low in energy beside many of their compounds, so one that has been made can seem unstable, most of all where that element is among its competing phases.", "r²SCAN can give a metal moments that are too large, or that the real one lacks, and can choose the wrong order."], "caution": "The crystal's structure or ground state is in some doubt; see the notes after the results.", "values": {"is_altermagnet": false, "largest_spin_moment_within_a_sphere_μB": 2.81}, "structure": {"cell": {"a": 5.359, "c": 25.425}, "sites": [["La", "3a", 0, 0, 0], ["La", "6c", 0, 0, 0.1406], ["Fe", "3b", 0, 0, 0.5], ["Fe", "18h", 0.156, 0.844, 0.4145], ["Al", "6c", 0, 0, 0.3295]], "relaxed_in": "r²SCAN", "starting_structure": "a guess, made by putting other elements into a structure that a learned potential had relaxed, and scaling its cell"}, "ground_state": {"method": "r²SCAN", "program": "dft", "energy_above_hull_meV_per_atom": 175, "magnetic_order": "antiferromagnetic"}, "notes_on_the_results": {"notes": ["In the calculated order, spins are parallel out to 2.85 Å, and opposed in all of the Fe2–Fe2 pairs at 4.13 Å and in none at 4.58 Å. An element's sites are numbered as they come in the structure. The real crystal's pattern can be another.", "It isn't an altermagnet, since a translation takes one spin's atoms to the other's, which makes the two spins' bands the same at every k-point. None of the orders that were searched is one.", "The remaining notes are on the crystal's structure and ground state.", "The crystal's relaxation moved far from the starting structure."]}}